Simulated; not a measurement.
{"material": "monolayer GaS on HfSiS", "family": "contacts to monolayer semiconductors", "design": {"channel": "GaS", "contact": "HfSiS", "face": null}, "system": "monolayer GaS on HfSiS", "channel": "GaS", "contact": "HfSiS", "contact_structure": "ZrSiS type", "contact_face": "(001)", "method": "One unstrained sheet on a slab of the contact, relaxed in r²SCAN+rVV10 by our DFT code, with 0.1 eV of Gaussian smearing, from a structure that the learned potential PET-MAD had chosen and relaxed. The free sheet's HSE06 band edges, with spin–orbit shifts from r²SCAN in VASP, are placed by the electrostatic potential at the sheet's innermost atoms. The values are the cells' weighted mean.", "check_against_measurements": {"summary": "Against published spectra of 18 monolayers on clean conductors (such as those of Bruix et al.), hole barriers were 0.20 eV off (root mean square, and 0.64 at worst), and the change from one channel to another 0.13 eV off, while three monolayer transistors' electron barriers (Xing et al. and Liu et al.) were 0.16 to 0.63 eV under the calculated ones. The change from one contact to another is much less sure: in those spectra it was 0.23 eV off, no better than predicting no change (0.20), and in devices, mostly of thicker flakes that were calculated as one sheet, it was 0.34 eV off against 0.42, a gain that rests on one laboratory's series, with only 5 of 14 large calculated changes measured at half their size or more. One more measured contact gave no result, as its relaxation didn't settle. A later comparison, with one spectrum each of MoSSe, WSSe, PtTe₂, phosphorene, arsenene and PbI₂ (such as that of Sakano et al.), was worse: their hole barriers were 0.38 eV off (0.73 for phosphorene), and a change of channel 0.41 eV, against 0.73 for predicting none. Beyond those, only the dichalcogenides of Mo and W, PtSe₂, InSe and GaSe were compared. The other properties, the metallic compounds and most of the other contacts weren't.", "properties": {"electron barrier": {"bar": "missed, with an error of 0.23 eV in a change of contact in spectra, against 0.20 for predicting no change, though it met the bar in devices and, over all the spectra, for a change of channel", "least_change_taken_as_resolved": "0.45 eV"}, "hole barrier": {"bar": "missed, with an error of 0.23 eV in a change of contact in spectra, against 0.20 for predicting no change, though it met the bar in devices and, over all the spectra, for a change of channel", "least_change_taken_as_resolved": "0.45 eV"}}, "failed": {"a barrier's change between two contacts, against spectra": "an error in a change of 0.23 eV, against a bar of 0.40 and 0.20 for predicting no change, though it beat that against devices"}}, "limits": "This is an ideal, clean and static contact to an undoped sheet, unlike a metal that is evaporated straight onto one. The free sheet's edges are moved rigidly, which leaves out the contact's screening of the gap and the mixing of their states. Barriers read from transistors can be far lower. Only pure Fe, Co and Ni have spin, and no charge density wave is looked for, though a contact's free top layer can relax into one. The sheet can shift one thin slab's work function by up to about 0.3 eV.", "definitions": "The electron barrier is the sheet's conduction edge less the Fermi level, and the hole barrier the Fermi level less its valence edge. The spacing is between the two facing planes of atoms. The work of separation parts the two without letting either relax.", "free_sheet": {"structure": "GaSe type", "lattice_A": [3.576, 3.576], "ionisation_energy_eV": 6.808, "electron_affinity_eV": 3.534}, "values": {"electron_barrier_eV": 1.198, "hole_barrier_eV": 2.077, "work_function_of_slab_underside_eV": 4.742, "vacuum_level_change_on_adding_sheet_eV": -0.006, "rigid_work_of_separation_J_per_m2": 0.25, "spacing_between_outer_planes_A": 3.339}, "cells": [{"contact_thickness": "2 layers", "contact_strains": [0.0377, -0.0309], "area_A2": 99.67, "weight": 1, "values": {"electron_barrier_eV": 1.198, "hole_barrier_eV": 2.077, "work_function_of_slab_underside_eV": 4.742, "vacuum_level_change_on_adding_sheet_eV": -0.006, "rigid_work_of_separation_J_per_m2": 0.25, "spacing_between_outer_planes_A": 3.339}, "largest_force_eV_per_A": 0.02, "structure_from_learned_potential": {"cell_A": [[3.576, 0.0, 0.0], [-1.788, 27.872, 0.0], [0.0, 0.0, 36.301]], "symbols": ["Ga", "Ga", "S", "S", "Ga", "Ga", "S", "S", "Ga", "Ga", "S", "S", "Ga", "Ga", "S", "S", "Ga", "Ga", "S", "S", "Ga", "Ga", "S", "S", "Ga", "Ga", "S", "S", "Ga", "Ga", "S", "S", "Ga", "Ga", "S", "S", "S", "S", "S", "S", "S", "S", "S", "S", "Hf", "Hf", "Hf", "Hf", "Hf", "Hf", "Hf", "Hf", "Si", "Si", "Si", "Si", "Si", "Si", "Si", "Si", "Si", "Si", "Si", "Si", "Si", "Si", "Si", "Si", "Hf", "Hf", "Hf", "Hf", "Hf", "Hf", "Hf", "Hf", "S", "S", "S", "S", "S", "S", "S", "S", "S", "S", "S", "S", "S", "S", "S", "S", "Hf", "Hf", "Hf", "Hf", "Hf", "Hf", "Hf", "Hf", "Si", "Si", "Si", "Si", "Si", "Si", "Si", "Si", "Si", "Si", "Si", "Si", "Si", "Si", "Si", "Si", "Hf", "Hf", "Hf", "Hf", "Hf", "Hf", "Hf", "Hf", "S", "S", "S", "S", "S", "S", "S", "S"], "positions_A": [[1.827, 27.351, 27.878], [1.826, 27.349, 25.423], [1.827, 29.409, 28.969], [1.826, 29.452, 24.393], [3.616, 30.462, 27.916], [3.613, 30.494, 25.471], [3.613, 32.491, 29.057], [3.604, 32.59, 24.428], [1.825, 33.545, 28.0], [1.819, 33.593, 25.548], [1.829, 35.571, 29.163], [1.837, 35.705, 24.569], [3.618, 36.647, 28.128], [3.622, 36.695, 25.684], [3.613, 38.684, 29.271], [3.602, 38.77, 24.645], [1.826, 39.738, 28.206], [1.818, 39.76, 25.758], [1.826, 41.804, 29.301], [1.834, 41.814, 24.686], [3.615, 42.837, 28.217], [3.618, 42.826, 25.773], [3.61, 44.931, 29.251], [3.598, 44.854, 24.648], [1.822, 45.943, 28.145], [1.814, 45.907, 25.698], [1.824, 48.043, 29.158], [1.829, 47.922, 24.529], [3.613, 49.03, 28.033], [3.615, 48.982, 25.586], [3.61, 51.135, 29.033], [3.606, 51.022, 24.453], [1.823, 52.141, 27.929], [1.82, 52.109, 25.482], [1.826, 54.216, 28.978], [1.826, 54.164, 24.345], [-1.567, 24.398, 21.183], [-1.35, 20.918, 21.194], [-1.106, 17.427, 21.182], [-0.907, 13.94, 21.189], [-0.656, 10.442, 21.194], [-0.449, 6.957, 21.182], [-0.22, 3.476, 21.196], [0.006, -0.002, 21.188], [0.334, 22.652, 20.208], [0.562, 19.17, 20.21], [0.784, 15.681, 20.21], [1.007, 12.192, 20.211], [1.233, 8.706, 20.21], [1.453, 5.22, 20.212], [1.68, 1.742, 20.207], [0.114, 26.133, 20.212], [-1.455, 22.649, 18.093], [-1.229, 19.165, 18.093], [-1.006, 15.679, 18.094], [-0.783, 12.194, 18.095], [-0.559, 8.708, 18.094], [-0.336, 5.224, 18.093], [-0.111, 1.742, 18.093], [-1.677, 26.132, 18.092], [0.221, 24.391, 18.084], [0.445, 20.908, 18.085], [0.67, 17.423, 18.086], [0.892, 13.937, 18.086], [1.118, 10.45, 18.086], [1.34, 6.966, 18.086], [1.564, 3.483, 18.085], [1.788, 0.001, 18.085], [-1.564, 24.388, 15.96], [-1.341, 20.904, 15.96], [-1.118, 17.42, 15.96], [-0.894, 13.936, 15.96], [-0.67, 10.452, 15.96], [-0.447, 6.968, 15.96], [-0.224, 3.484, 15.96], [0.0, 0.0, 15.96], [0.335, 22.646, 15.062], [0.559, 19.162, 15.062], [0.782, 15.678, 15.062], [1.006, 12.194, 15.062], [1.229, 8.71, 15.062], [1.453, 5.226, 15.062], [1.676, 1.742, 15.062], [0.112, 26.13, 15.062], [-1.564, 24.388, 13.134], [-1.341, 20.904, 13.134], [-1.118, 17.42, 13.134], [-0.894, 13.936, 13.134], [-0.67, 10.452, 13.134], [-0.447, 6.968, 13.134], [-0.224, 3.484, 13.134], [0.0, 0.0, 13.134], [0.335, 22.646, 12.238], [0.559, 19.162, 12.238], [0.782, 15.678, 12.238], [1.006, 12.194, 12.238], [1.229, 8.71, 12.238], [1.453, 5.226, 12.238], [1.676, 1.742, 12.238], [0.112, 26.13, 12.238], [-1.453, 22.646, 10.105], [-1.229, 19.162, 10.105], [-1.006, 15.678, 10.105], [-0.782, 12.194, 10.105], [-0.559, 8.71, 10.105], [-0.335, 5.226, 10.105], [-0.112, 1.742, 10.105], [-1.676, 26.13, 10.105], [0.224, 24.388, 10.105], [0.447, 20.904, 10.105], [0.67, 17.42, 10.105], [0.894, 13.936, 10.105], [1.118, 10.452, 10.105], [1.341, 6.968, 10.105], [1.564, 3.484, 10.105], [1.788, 0.0, 10.105], [-1.564, 24.388, 7.985], [-1.341, 20.904, 7.985], [-1.118, 17.42, 7.985], [-0.894, 13.936, 7.985], [-0.67, 10.452, 7.985], [-0.447, 6.968, 7.985], [-0.224, 3.484, 7.985], [0.0, 0.0, 7.985], [0.335, 22.646, 7.0], [0.559, 19.162, 7.0], [0.782, 15.678, 7.0], [1.006, 12.194, 7.0], [1.229, 8.71, 7.0], [1.453, 5.226, 7.0], [1.676, 1.742, 7.0], [0.112, 26.13, 7.0]]}, "structure_after_dft": {"cell_A": [[3.576, 0.0, 0.0], [-1.788, 27.872, 0.0], [0.0, 0.0, 36.301]], "symbols": ["Ga", "Ga", "S", "S", "Ga", "Ga", "S", "S", "Ga", "Ga", "S", "S", "Ga", "Ga", "S", "S", "Ga", "Ga", "S", "S", "Ga", "Ga", "S", "S", "Ga", "Ga", "S", "S", "Ga", "Ga", "S", "S", "Ga", "Ga", "S", "S", "S", "S", "S", "S", "S", "S", "S", "S", "Hf", "Hf", "Hf", "Hf", "Hf", "Hf", "Hf", "Hf", "Si", "Si", "Si", "Si", "Si", "Si", "Si", "Si", "Si", "Si", "Si", "Si", "Si", "Si", "Si", "Si", "Hf", "Hf", "Hf", "Hf", "Hf", "Hf", "Hf", "Hf", "S", "S", "S", "S", "S", "S", "S", "S", "S", "S", "S", "S", "S", "S", "S", "S", "Hf", "Hf", "Hf", "Hf", "Hf", "Hf", "Hf", "Hf", "Si", "Si", "Si", "Si", "Si", "Si", "Si", "Si", "Si", "Si", "Si", "Si", "Si", "Si", "Si", "Si", "Hf", "Hf", "Hf", "Hf", "Hf", "Hf", "Hf", "Hf", "S", "S", "S", "S", "S", "S", "S", "S"], "positions_A": [[1.831, 27.353, 27.868], [1.832, 27.346, 25.426], [1.828, 29.408, 28.957], [1.83, 29.446, 24.408], [3.616, 30.462, 27.91], [3.617, 30.493, 25.476], [3.61, 32.489, 29.046], [3.605, 32.586, 24.437], [1.821, 33.543, 27.995], [1.82, 33.587, 25.553], [1.827, 35.566, 29.152], [1.834, 35.699, 24.585], [3.616, 36.643, 28.126], [3.619, 36.688, 25.695], [3.605, 38.68, 29.259], [3.598, 38.765, 24.664], [1.816, 39.736, 28.205], [1.813, 39.756, 25.769], [1.826, 41.8, 29.294], [1.834, 41.813, 24.706], [3.615, 42.836, 28.219], [3.619, 42.825, 25.787], [3.606, 44.929, 29.247], [3.598, 44.856, 24.672], [1.817, 45.943, 28.15], [1.813, 45.907, 25.715], [1.826, 48.044, 29.153], [1.832, 47.921, 24.549], [3.615, 49.03, 28.034], [3.618, 48.98, 25.596], [3.611, 51.136, 29.023], [3.607, 51.018, 24.47], [1.823, 52.143, 27.925], [1.821, 52.107, 25.489], [1.83, 54.218, 28.965], [1.831, 54.16, 24.358], [-1.567, 24.4, 21.192], [-1.353, 20.92, 21.21], [-1.105, 17.428, 21.195], [-0.91, 13.941, 21.202], [-0.652, 10.44, 21.207], [-0.45, 6.956, 21.194], [-0.218, 3.476, 21.206], [0.005, -0.002, 21.197], [0.333, 22.651, 20.205], [0.561, 19.169, 20.207], [0.782, 15.681, 20.206], [1.006, 12.193, 20.206], [1.233, 8.707, 20.207], [1.452, 5.221, 20.208], [1.679, 1.742, 20.205], [0.113, 26.134, 20.207], [-1.453, 22.648, 18.092], [-1.228, 19.165, 18.094], [-1.005, 15.679, 18.094], [-0.782, 12.194, 18.095], [-0.557, 8.708, 18.093], [-0.335, 5.224, 18.093], [-0.111, 1.742, 18.092], [-1.676, 26.131, 18.092], [0.223, 24.391, 18.08], [0.446, 20.908, 18.082], [0.671, 17.423, 18.082], [0.893, 13.937, 18.082], [1.119, 10.45, 18.083], [1.342, 6.966, 18.081], [1.565, 3.483, 18.081], [1.789, 0.0, 18.08], [-1.564, 24.388, 15.939], [-1.341, 20.904, 15.939], [-1.118, 17.42, 15.939], [-0.894, 13.936, 15.939], [-0.67, 10.452, 15.939], [-0.447, 6.968, 15.939], [-0.224, 3.484, 15.939], [0.0, 0.0, 15.939], [0.335, 22.646, 15.052], [0.559, 19.162, 15.052], [0.782, 15.678, 15.052], [1.006, 12.194, 15.052], [1.229, 8.71, 15.052], [1.453, 5.226, 15.052], [1.676, 1.742, 15.052], [0.112, 26.13, 15.052], [-1.564, 24.388, 13.141], [-1.341, 20.904, 13.141], [-1.118, 17.42, 13.141], [-0.894, 13.936, 13.141], [-0.67, 10.452, 13.141], [-0.447, 6.968, 13.141], [-0.224, 3.484, 13.141], [0.0, 0.0, 13.141], [0.335, 22.646, 12.255], [0.559, 19.162, 12.255], [0.782, 15.678, 12.255], [1.006, 12.194, 12.255], [1.229, 8.71, 12.255], [1.453, 5.226, 12.255], [1.676, 1.742, 12.255], [0.112, 26.13, 12.255], [-1.453, 22.646, 10.106], [-1.229, 19.162, 10.106], [-1.006, 15.678, 10.106], [-0.782, 12.194, 10.106], [-0.559, 8.71, 10.106], [-0.335, 5.226, 10.106], [-0.112, 1.742, 10.106], [-1.676, 26.13, 10.106], [0.224, 24.388, 10.106], [0.447, 20.904, 10.106], [0.67, 17.42, 10.106], [0.894, 13.936, 10.106], [1.118, 10.452, 10.106], [1.341, 6.968, 10.106], [1.564, 3.484, 10.106], [1.788, 0.0, 10.106], [-1.564, 24.388, 7.986], [-1.341, 20.904, 7.986], [-1.118, 17.42, 7.986], [-0.894, 13.936, 7.986], [-0.67, 10.452, 7.986], [-0.447, 6.968, 7.986], [-0.224, 3.484, 7.986], [0.0, 0.0, 7.986], [0.335, 22.646, 6.985], [0.559, 19.162, 6.985], [0.782, 15.678, 6.985], [1.006, 12.194, 6.985], [1.229, 8.71, 6.985], [1.453, 5.226, 6.985], [1.676, 1.742, 6.985], [0.112, 26.13, 6.985]]}}], "run_times": ["starting structure from the learned potential PET-MAD (132 atoms): 48 s on 16 vCPUs (Intel Xeon).", "r²SCAN+rVV10 relaxation in our DFT code (132 atoms): 949 s on 60 vCPUs (AMD EPYC).", "r²SCAN+rVV10 single point in our DFT code (132 atoms): 634 s on 60 vCPUs (AMD EPYC).", "r²SCAN+rVV10 single points on the whole and its two parts in our DFT code (132 atoms): 566 s on 60 vCPUs (AMD EPYC)."]}